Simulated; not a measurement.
{"formula": "KNiGa2(PO4)3·2H2O", "space_group": "C2/c", "property": "refractive index and optical absorption", "method": {"name": "r²SCAN+U by independent particles, moved to HSE06's gap, without excitons, local fields, phonons or spin–orbit coupling", "program": "dft", "known_error": "We have no test on magnets, and in our tests on 54 other crystals with direct gaps over 1.2 eV, it missed the refractive index measured below the gap by 3% on average."}, "notes": ["In a magnet one shift for all transitions is crude, and those within an ion's own shell, which colour many such crystals, are missing.", "The onsets share the error of HSE06's gap. In our tests on 44 magnetic insulators of 3d metals, HSE06 missed the measured gap, mostly an edge of absorption, by 0.7 eV on average, and was usually too wide.", "Coordinates of k are in the reciprocal axes of the conventional cell.", "The remaining notes are on the crystal's structure and ground state.", "In our tests on oxides of divalent Mn or Ni, the gap in r²SCAN with a U was mostly too narrow, by up to 1.8 eV.", "r²SCAN+U can choose the wrong magnetic order, or give one to a crystal that really has none."], "caution": "Some of these results are doubtful; see the notes after them.", "structure": {"cell": {"a": 13.237, "b": 10.138, "c": 8.839, "beta": 107.56}, "sites": [["K", "4e", 0, 0.1356, 0.25], ["Ni", "4e", 0, 0.7748, 0.25], ["Ga", "8f", 0.172, 0.4248, 0.5687], ["H", "8f", 0.1403, 0.2763, 0.0462], ["H", "8f", 0.1436, 0.128, 0.9975], ["P", "4e", 0, 0.5014, 0.25], ["P", "8f", 0.2095, 0.1265, 0.6806], ["O", "8f", 0.0576, 0.4086, 0.3852], ["O", "8f", 0.0737, 0.4007, 0.7004], ["O", "8f", 0.099, 0.1005, 0.6905], ["O", "8f", 0.0966, 0.2037, 0.9878], ["O", "8f", 0.2049, 0.4098, 0.1606], ["O", "8f", 0.2243, 0.0426, 0.5433], ["O", "8f", 0.2372, 0.2716, 0.6591]], "relaxed_in": "r²SCAN+U (U = 2.4 eV on Ni)", "starting_structure": "a measured one from the Crystallography Open Database"}, "values": {"refractive_index_at_long_wavelengths": 1.59, "electronic_permittivity": 2.54, "refractive_index_at_589_nm": 1.61, "refractive_index_at_589_nm_by_polarisation": {"nearly perpendicular to the ab plane": 1.59, "at 3° from a": 1.6, "along b": 1.62}, "birefringence_at_long_wavelengths": 0.029, "birefringence_at_589_nm": 0.03, "abbe_number": 72, "onset_of_direct_absorption_at_1_per_μm_eV": 6.05, "onset_above_band_gap_eV": 0.08, "onset_of_direct_absorption_at_10_per_μm_eV": 7.62, "direct_absorption_at_589_nm_per_μm": 0, "efficiency_of_an_ideal_solar_cell_0.5_μm_thick_by_direct_absorption_percent": 0.0}, "ground_state": {"method": "r²SCAN+U", "program": "dft", "energy_above_hull_meV_per_atom": 0, "magnetic_order": "ferromagnetic", "kind_of_order_is_decided_in_this_method": false}, "notes_on_the_results": {"notes": ["Every transition is moved up by 1.18 eV, which makes the least direct gap 6.00 eV, as in HSE06. The band gap in HSE06 is 5.97 eV, and without a phonon or the flip of a spin nothing is absorbed between the two.", "The transition across r²SCAN+U's least direct gap, at the zone-boundary point k = (1, 0, 0), is weak: its Kane energy 2|p|²/m is 0.06 eV, as a mean over polarisations. That is summed over the 2 transitions within about 0.03 eV of the lowest. The first transition at that point whose mean Kane energy is 1 eV or more lies 2.52 eV higher.", "Some polarisation reaches 1 per μm at 6.01 eV, but from 6.32 to 6.49 eV none does, and only at 6.62 eV do they all. The first polarisation lies at 14° from a and the last nearly perpendicular to the ab plane, 71° apart. In between, the strongest absorption falls back to 0.07 per μm, at 6.43 eV.", "Up to 13 eV, the mean ε₂, smoothed by 0.1 eV, has a peak of 0.21 at 6.2 eV.", "A weaker band lies below the main absorption, and the onset at 1 per μm may be either's.", "The remaining notes are on the crystal's structure and ground state.", "The magnetic order is undecided, since the lowest states are too close to rank with confidence.", "The gap depends on the order: in r²SCAN+U and on the same k-points, another state, with opposed spins and no net moment, has a gap that is 0.06 eV wider."]}, "run_times": {"this_property": ["HSE06 single point with band energies (50 atoms, 12 k-points, bands at 3 k-points, spin-polarised): 86 s on 16 vCPUs (AMD EPYC).", "r²SCAN+U single point with independent-particle optics (50 atoms, 84 k-points, 298 bands, k·p interpolation between the k-points, spin-polarised): 3.0 min on 16 vCPUs (AMD EPYC).", "r²SCAN+U single point with independent-particle optics (50 atoms, 84 k-points, 1 k-point for the optics, 96 empty bands, spin-polarised): 2.5 min on 16 vCPUs (AMD EPYC).", "Together these used 1.8 vCPU-hours."]}}